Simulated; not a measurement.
{"material": "amorphous HfO₂", "defect": "interstitial Co", "method": "These results are calculated by density functional theory, in the hybrid HSE06 unless a key names another functional. The film is modelled by 6 periodic cells, with no surface, which were chosen from 12 for a low energy and a wide gap. First the learned potential PET-MAD-S 1.6 quenched them from the melt at about 70 K/ps, with springs to keep hot anions from pairing. r²SCAN then aged each by keeping whichever of over 100 local disturbances lowered it, and r²SCAN+rVV10 relaxed it to zero stress. Plain r²SCAN then relaxed its atoms once more. Each site is a random hollow of a cell. The film only relaxes about the defect, and isn't melted or annealed with it, so an impurity that was there during growth may be bonded otherwise. The search can move the defect by a bond or more, and to another place at each charge. Our plane-wave PAW DFT code relaxed each charge at fixed volume and spin, first in r²SCAN (500 eV) from distorted starts and from the neighbouring charges' structures, and then in HSE06 (450 eV) from the best of those, and at some sites also from the bond that two holes make in the cell with nothing added, at Γ. Spin–orbit coupling and zero-point motion are left out. Charged cells have Kumagai and Oba's correction, and vertical levels that of Gake et al., both in our own code, with the film's dielectric constants from perturbation theory in r²SCAN, at Γ in one to three of its cells. A carrier that is trapped away from the defect gets a point charge of its own, even in a neutral cell. Where such a neutral has one pair and no spin, the defect's point charge is shifted by the dipole of the ions' moves. With a distant carrier the correction is rough, and can be off by more than the error stated below.", "known_error": "In our tests, mostly on vacancies, H and main-group guests in oxides and nitrides, a site's thermodynamic level in HSE06 moved by 0.05 eV in VASP at the same structures (root mean square), by 0.2 in a cell four times as large, and by 0.2 with 60% more starts, which moved a mean of six sites by 0.1. Most hardly moved, and a few by 1 eV or more. Those starts moved HSE06's vertical levels by 0.4 eV, and formation energies in both HSE06 and r²SCAN by 0.2, apart from two sites in Si₃N₄. Where we compared them, HSE06's gaps of such cells lay from about 1.5 eV under measured ones (SiO₂ and AlN) to about 1 over (Nb₂O₅), so whether a level near an edge is in a real film's gap isn't settled.", "check_against_measurements": "In HSE06, eleven vertical levels in amorphous oxides were 0.9 eV from measured absorption, photoemission and detrapping energies (root mean square), which misses our bar of 0.6, though an absorption also has the attraction that these leave out. The error in a change was 1.2 eV, against 2.1 for predicting none. HSE06's thermodynamic levels in two silicate glasses failed against redox potentials in melts: under 80% of pairs were in order, and changes were worse than predicting none. A melt compensates each charge and these cells don't, and the errors follow the defect's charge, by about 1 eV for each unit.", "definitions": "A level is the Fermi level at which two relaxed charges are equal in energy, whatever barrier lies between them. A vertical level keeps the atoms of its first charge, and has no attraction between electron and hole. Each method's edges are its own highest filled and lowest empty levels of the same cell with nothing added. They can be tail states, and they and the film's own traps can lie on the miscoordinated atoms that a fast quench leaves. U is the level at which a charge gains an electron less that at which it loses one. It is given only at sites where every carrier is on or beside the defect, and the spin on the Co changes in both steps with no bond between anions made or broken, so its mean needn't be the difference of the mean levels. A carrier counts as spread if under about half of it lies in a sphere of 15 atoms' volume. So small a cell can't hold a shallow, hydrogen-like state. A state with no unpaired electron is spin-restricted. Each method has its own state of each charge, which is the lowest that it found before any correction, except that one with a spread carrier has to be 0.7 eV lower to count, and one with a carrier trapped elsewhere 0.5 eV. Charges that weren't tried can be lower, as the film itself can trap further carriers. A bond is any contact within 0.45 Å of the covalent radii's sum that no third atom bridges at over 80°. But two cations, or two anions, that have two N or O neighbours in common count as bonded only if they share a filled orbital near the gap. Formation energies have the Fermi level at the method's own valence edge, and exchange atoms with fcc Co. They leave out what the glass itself gained, where undoing the defect shows a gain. If the Co held all the change, its formal valence would be the charge.", "charges_tried": ["+4", "+3", "+2", "+1", "0"], "sites": 5, "further_sites_left_out_as_their_cells_began_to_crystallise_in_the_search": ["site 2 of 6"], "levels": [{"charges": "+4/+3", "above_valence_edge_in_hse06_ev": {"mean": 0.98, "standard_deviation": 0.71, "sites": 5}, "below_conduction_edge_in_hse06_ev": {"mean": 4.68, "standard_deviation": 0.76, "sites": 5}, "above_valence_edge_by_site_in_hse06_ev": [1.8, -0.16, 1.04, 1.11, 1.1], "above_valence_edge_where_all_carriers_are_on_or_beside_the_defect_in_hse06_ev": {"mean": 0.82, "standard_deviation": 1.39, "sites": 2}, "above_valence_edge_in_r2scan_ev": {"mean": 0.04, "standard_deviation": 0.26, "sites": 5}, "notes_on_hse06": ["At 3 of the 5 sites a carrier lies mainly on the film's atoms beyond the defect's first neighbours at charge +4, in a trap that the film has anyway or that the defect made.", "At 1 of the 5 sites it lies below the valence edge, so charge +4 is at best metastable.", "At 1 of the 5 sites the spin changes on the atoms beside the Co, and hardly on the Co itself."]}, {"charges": "+3/+2", "above_valence_edge_in_hse06_ev": {"mean": 1.1, "standard_deviation": 0.22, "sites": 5}, "below_conduction_edge_in_hse06_ev": {"mean": 4.55, "standard_deviation": 0.25, "sites": 5}, "above_valence_edge_by_site_in_hse06_ev": [0.79, 1.14, 1.4, 1.12, 1.05], "above_valence_edge_in_r2scan_ev": {"mean": 0.75, "standard_deviation": 0.19, "sites": 5}}, {"charges": "+2/+1", "above_valence_edge_in_hse06_ev": {"mean": 3.43, "standard_deviation": 0.33, "sites": 5}, "below_conduction_edge_in_hse06_ev": {"mean": 2.22, "standard_deviation": 0.32, "sites": 5}, "above_valence_edge_by_site_in_hse06_ev": [3.02, 3.78, 3.71, 3.45, 3.18], "above_valence_edge_in_r2scan_ev": {"mean": 2.38, "standard_deviation": 0.29, "sites": 5}}, {"charges": "+1/0", "above_valence_edge_in_hse06_ev": {"mean": 4.55, "standard_deviation": 0.28, "sites": 5}, "below_conduction_edge_in_hse06_ev": {"mean": 1.1, "standard_deviation": 0.26, "sites": 5}, "above_valence_edge_by_site_in_hse06_ev": [4.66, 4.38, 4.15, 4.85, 4.7], "above_valence_edge_in_r2scan_ev": {"mean": 3.54, "standard_deviation": 0.3, "sites": 5}}, {"charges": "+4/+2", "above_valence_edge_in_hse06_ev": {"mean": 1.04, "standard_deviation": 0.32, "sites": 5}, "below_conduction_edge_in_hse06_ev": {"mean": 4.62, "standard_deviation": 0.38, "sites": 5}, "above_valence_edge_by_site_in_hse06_ev": [1.29, 0.49, 1.22, 1.11, 1.08], "above_valence_edge_where_all_carriers_are_on_or_beside_the_defect_in_hse06_ev": {"mean": 0.89, "standard_deviation": 0.57, "sites": 2}, "above_valence_edge_in_r2scan_ev": {"mean": 0.4, "standard_deviation": 0.1, "sites": 5}, "notes_on_hse06": ["At 3 of the 5 sites a carrier lies mainly on the film's atoms beyond the defect's first neighbours at charge +4, in a trap that the film has anyway or that the defect made."]}], "vertical_levels": [{"from_charge": "+4", "to_charge": "+3", "above_valence_edge_in_hse06_ev": {"mean": 2.33, "standard_deviation": 1.86, "sites": 2}, "below_conduction_edge_in_hse06_ev": {"mean": 3.37, "standard_deviation": 1.95, "sites": 2}, "above_valence_edge_by_site_in_hse06_ev": [3.65, 1.01, null, null, null], "notes_on_hse06": ["At 3 of the 5 sites there is no value, as a carrier lay away from the defect, the orbital nearest the gap wasn't the defect's, the changed state wasn't found on it, or a calculation failed. Any mean leaves such sites out."]}, {"from_charge": "+3", "to_charge": "+4", "above_valence_edge_in_hse06_ev": {"mean": -0.8, "sites": 1}, "below_conduction_edge_in_hse06_ev": {"mean": 6.35, "sites": 1}, "above_valence_edge_by_site_in_hse06_ev": [null, null, -0.8, null, null], "notes_on_hse06": ["At 4 of the 5 sites there is no value, as a carrier lay away from the defect, the orbital nearest the gap wasn't the defect's, the changed state wasn't found on it, or a calculation failed. Any mean leaves such sites out.", "At 1 of the 5 sites it lies within the valence band."]}, {"from_charge": "+3", "to_charge": "+2", "above_valence_edge_in_hse06_ev": {"mean": 2.47, "standard_deviation": 0.28, "sites": 5}, "below_conduction_edge_in_hse06_ev": {"mean": 3.18, "standard_deviation": 0.26, "sites": 5}, "above_valence_edge_by_site_in_hse06_ev": [2.2, 2.48, 2.48, 2.92, 2.26]}, {"from_charge": "+2", "to_charge": "+3", "above_valence_edge_in_hse06_ev": {"mean": -0.04, "standard_deviation": 0.22, "sites": 4}, "below_conduction_edge_in_hse06_ev": {"mean": 5.7, "standard_deviation": 0.3, "sites": 4}, "above_valence_edge_by_site_in_hse06_ev": [null, -0.14, 0.28, -0.21, -0.09], "notes_on_hse06": ["At 1 of the 5 sites there is no value, as a carrier lay away from the defect, the orbital nearest the gap wasn't the defect's, the changed state wasn't found on it, or a calculation failed. Any mean leaves such sites out.", "At 3 of the 5 sites it lies within the valence band."]}, {"from_charge": "+2", "to_charge": "+1", "above_valence_edge_in_hse06_ev": {"mean": 4.55, "standard_deviation": 0.35, "sites": 5}, "below_conduction_edge_in_hse06_ev": {"mean": 1.1, "standard_deviation": 0.34, "sites": 5}, "above_valence_edge_by_site_in_hse06_ev": [4.01, 4.89, 4.78, 4.66, 4.41]}, {"from_charge": "+1", "to_charge": "+2", "above_valence_edge_in_hse06_ev": {"mean": 2.2, "standard_deviation": 0.22, "sites": 5}, "below_conduction_edge_in_hse06_ev": {"mean": 3.45, "standard_deviation": 0.22, "sites": 5}, "above_valence_edge_by_site_in_hse06_ev": [2.0, 2.38, 2.43, 2.25, 1.95]}, {"from_charge": "0", "to_charge": "+1", "above_valence_edge_in_hse06_ev": {"mean": 3.31, "standard_deviation": 0.38, "sites": 5}, "below_conduction_edge_in_hse06_ev": {"mean": 2.34, "standard_deviation": 0.36, "sites": 5}, "above_valence_edge_by_site_in_hse06_ev": [3.7, 3.13, 2.82, 3.71, 3.22]}], "u_by_charge_in_hse06_ev": {"+2": {"mean": 2.33, "standard_deviation": 0.19, "sites": 5}, "+1": {"mean": 1.12, "standard_deviation": 0.56, "sites": 5}}, "states_in_hse06": [{"charge": "+4", "sites_by_where_its_carriers_lie": {"some trapped elsewhere in the film": 3, "on or beside the defect": 2}, "sites_where_it_is_the_lowest_of_the_charges_tried_somewhere_in_the_gap": 4, "sites_by_unpaired_electrons": {"3": 4, "5": 1}, "sites_by_element_with_most_spin": {"Co": 5}, "sites_with_a_new_bond_between_anions": {"O–O": 4}, "the_guests_spin_and_bonds_are_of": "the 2 of these sites with no carrier elsewhere", "spin_on_the_added_Co_where_the_state_has_unpaired_electrons": {"mean": 2.96, "standard_deviation": 0.32, "sites": 2}, "bonds_of_the_added_Co": {"O": {"mean_number": 5.0, "mean_length_angstrom": 2.05}}, "formation_energy_in_r2scan_ev": {"mean": -3.84, "standard_deviation": 0.46, "sites": 5}}, {"charge": "+3", "sites_by_where_its_carriers_lie": {"on or beside the defect": 5}, "sites_where_it_is_the_lowest_of_the_charges_tried_somewhere_in_the_gap": 3, "sites_by_unpaired_electrons": {"4": 4, "2": 1}, "sites_by_element_with_most_spin": {"Co": 5}, "spin_on_the_added_Co_where_the_state_has_unpaired_electrons": {"mean": 2.82, "standard_deviation": 0.55, "sites": 5}, "bonds_of_the_added_Co": {"O": {"mean_number": 4.8, "mean_length_angstrom": 1.93}}, "formation_energy_in_r2scan_ev": {"mean": -3.8, "standard_deviation": 0.59, "sites": 5}}, {"charge": "+2", "sites_by_where_its_carriers_lie": {"on or beside the defect": 5}, "sites_where_it_is_the_lowest_of_the_charges_tried_somewhere_in_the_gap": 5, "sites_by_unpaired_electrons": {"3": 5}, "sites_by_element_with_most_spin": {"Co": 5}, "spin_on_the_added_Co_where_the_state_has_unpaired_electrons": {"mean": 2.7, "standard_deviation": 0.03, "sites": 5}, "bonds_of_the_added_Co": {"O": {"mean_number": 4.8, "mean_length_angstrom": 2.06}}, "formation_energy_in_r2scan_ev": {"mean": -3.05, "standard_deviation": 0.46, "sites": 5}}, {"charge": "+1", "sites_by_where_its_carriers_lie": {"on or beside the defect": 5}, "sites_where_it_is_the_lowest_of_the_charges_tried_somewhere_in_the_gap": 5, "sites_by_unpaired_electrons": {"2": 5}, "sites_by_element_with_most_spin": {"Co": 5}, "spin_on_the_added_Co_where_the_state_has_unpaired_electrons": {"mean": 1.98, "standard_deviation": 0.06, "sites": 5}, "bonds_of_the_added_Co": {"O": {"mean_number": 4.4, "mean_length_angstrom": 2.14}, "Hf": {"mean_number": 0.2, "mean_length_angstrom": 2.59}}, "formation_energy_in_r2scan_ev": {"mean": -0.68, "standard_deviation": 0.23, "sites": 5}}, {"charge": "0", "sites_by_where_its_carriers_lie": {"on or beside the defect": 5}, "sites_where_it_is_the_lowest_of_the_charges_tried_somewhere_in_the_gap": 5, "sites_by_unpaired_electrons": {"1": 4, "3": 1}, "sites_by_element_with_most_spin": {"Co": 5}, "spin_on_the_added_Co_where_the_state_has_unpaired_electrons": {"mean": 1.68, "standard_deviation": 0.38, "sites": 5}, "bonds_of_the_added_Co": {"O": {"mean_number": 3.4, "mean_length_angstrom": 2.1}, "Hf": {"mean_number": 0.6, "mean_length_angstrom": 2.67}}, "formation_energy_in_r2scan_ev": {"mean": 2.86, "standard_deviation": 0.45, "sites": 5}}], "film": {"cells": 6, "atoms_in_a_cell": {"Hf": 36, "O": 72}, "atoms_of_all_its_cells_by_number_of_bonds_in_r2scan": {"Hf": {"5": 4, "6": 77, "7": 113, "8": 20, "9": 2}, "O": {"2": 9, "3": 265, "4": 152, "5": 6}}, "density_in_r2scan_rvv10_g_per_cm3": 9.64, "static_dielectric_constant_in_r2scan": 19.14, "electronic_dielectric_constant_in_r2scan": 4.52, "gap_in_hse06_ev": 5.62, "gap_in_r2scan_ev": 4.49, "cells_found_to_trap_one_hole_stably_with_nothing_added_in_hse06": "6 of 6", "level_of_that_hole_above_valence_edge_in_hse06_ev": {"mean": 1.0, "standard_deviation": 0.14, "sites": 6}, "cells_found_to_trap_one_electron_stably_with_nothing_added_in_hse06": "5 of 5", "level_of_that_electron_above_valence_edge_in_hse06_ev": {"mean": 5.04, "standard_deviation": 0.13, "sites": 5}}, "run_times": ["a batch of r²SCAN relaxations in our DFT code, 222 runs (108 to 109 atoms): 16 to 1,503 s each on 16 vCPUs (AMD EPYC, Intel Xeon).", "a batch of HSE06 relaxations in our DFT code, 63 runs (108 to 109 atoms): 58 to 1,572 s each on 16 vCPUs (AMD EPYC).", "a batch of HSE06 single points in our DFT code, 6 runs (109 atoms): 851 to 1,263 s each on 16 vCPUs (AMD EPYC).", "a further HSE06 relaxation in our DFT code, 9 runs (109 atoms): 361 to 1,488 s each on 16 vCPUs (Intel Xeon).", "a further r²SCAN relaxation in our DFT code, 5 runs (109 atoms): 39 to 139 s each on 16 vCPUs (Intel Xeon).", "a further r²SCAN relaxation in our DFT code, 2 runs (109 atoms): 149 to 265 s each on 8 vCPUs (Intel Xeon).", "a further HSE06 single point in our DFT code (109 atoms): 137 s on 16 vCPUs (Intel Xeon).", "a further HSE06 relaxation in our DFT code, 4 runs (109 atoms): 918 to 1,303 s each on 8 vCPUs (Intel Xeon)."]}